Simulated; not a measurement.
{"formula": "C13H9IN2O2", "space_group": "P-1", "property": "electric field gradients and quadrupole couplings", "method": {"name": "r²SCAN+rVV10", "program": "dft", "known_error": "In our tests on 74 crystals, 83 quadrupole couplings of various elements lay typically 10% from the measured ones, and within 25% four times in five, though small ones can be far off."}, "notes": ["The gradients are for atoms at rest. Vzz is the tensor's principal value of largest size. A coupling is the size of eQVzz/h, for the isotope's tabulated quadrupole moment Q (Stone, IAEA, INDC(NDS)-0833, 2021). A site's number counts its element's sites in the structure's order.", "Spin–orbit coupling is left out, which can move the gradients at and beside I. In our tests it moved some heavy elements' by next to nothing, and Bi's in Bi₂Se₃ by over half.", "Our tests had no ²H, and no ¹⁴N in a molecule. Where water or a CH₃, NH₃ or NH₄ group turns, a measured coupling is an average, and can be far smaller.", "The remaining notes are on the crystal's structure and ground state.", "In a crystal of molecules, the gap in r²SCAN+rVV10 was typically 35 to 45% narrower than by G₀W₀ in our tests."], "caution": "Some of these results are doubtful; see the notes after them.", "values": {"sites": {"C1": {"Vzz_1e21_V_per_m2": 3.45, "asymmetry": 0.06}, "C2": {"Vzz_1e21_V_per_m2": 2.0, "asymmetry": 0.24}, "C3": {"Vzz_1e21_V_per_m2": -3.16, "asymmetry": 0.31}, "C4": {"Vzz_1e21_V_per_m2": 3.66, "asymmetry": 0.17}, "C5": {"Vzz_1e21_V_per_m2": 2.7, "asymmetry": 0.25}, "C6": {"Vzz_1e21_V_per_m2": 3.05, "asymmetry": 0.06}, "C7": {"Vzz_1e21_V_per_m2": 3.29, "asymmetry": 0.24}, "C8": {"Vzz_1e21_V_per_m2": -2.44, "asymmetry": 0.97}, "C9": {"Vzz_1e21_V_per_m2": 2.58, "asymmetry": 0.16}, "C10": {"Vzz_1e21_V_per_m2": 3.29, "asymmetry": 0.16}, "C11": {"Vzz_1e21_V_per_m2": 3.13, "asymmetry": 0.06}, "C12": {"Vzz_1e21_V_per_m2": -3.09, "asymmetry": 0.68}, "C13": {"Vzz_1e21_V_per_m2": 3.04, "asymmetry": 0.27}, "H1": {"Vzz_1e21_V_per_m2": 2.59, "asymmetry": 0.07, "isotope": "2H", "quadrupole_coupling_size_MHz": 0.179, "highest_NQR_line_MHz": 0.137}, "H2": {"Vzz_1e21_V_per_m2": 2.87, "asymmetry": 0.04, "isotope": "2H", "quadrupole_coupling_size_MHz": 0.198, "highest_NQR_line_MHz": 0.15}, "H3": {"Vzz_1e21_V_per_m2": 2.87, "asymmetry": 0.06, "isotope": "2H", "quadrupole_coupling_size_MHz": 0.198, "highest_NQR_line_MHz": 0.152}, "H4": {"Vzz_1e21_V_per_m2": 2.89, "asymmetry": 0.05, "isotope": "2H", "quadrupole_coupling_size_MHz": 0.2, "highest_NQR_line_MHz": 0.153}, "H5": {"Vzz_1e21_V_per_m2": 2.75, "asymmetry": 0.05, "isotope": "2H", "quadrupole_coupling_size_MHz": 0.19, "highest_NQR_line_MHz": 0.145}, "H6": {"Vzz_1e21_V_per_m2": 2.86, "asymmetry": 0.06, "isotope": "2H", "quadrupole_coupling_size_MHz": 0.197, "highest_NQR_line_MHz": 0.151}, "H7": {"Vzz_1e21_V_per_m2": 2.85, "asymmetry": 0.04, "isotope": "2H", "quadrupole_coupling_size_MHz": 0.197, "highest_NQR_line_MHz": 0.149}, "H8": {"Vzz_1e21_V_per_m2": 2.89, "asymmetry": 0.05, "isotope": "2H", "quadrupole_coupling_size_MHz": 0.2, "highest_NQR_line_MHz": 0.152}, "H9": {"Vzz_1e21_V_per_m2": 2.83, "asymmetry": 0.05, "isotope": "2H", "quadrupole_coupling_size_MHz": 0.195, "highest_NQR_line_MHz": 0.149}, "O1": {"Vzz_1e21_V_per_m2": -22.1, "asymmetry": 0.68, "isotope": "17O", "quadrupole_coupling_size_MHz": 13.7, "highest_NQR_line_MHz": 3.81}, "O2": {"Vzz_1e21_V_per_m2": -22.1, "asymmetry": 0.67, "isotope": "17O", "quadrupole_coupling_size_MHz": 13.7, "highest_NQR_line_MHz": 3.82}, "N1": {"Vzz_1e21_V_per_m2": -8.47, "asymmetry": 0.12, "isotope": "14N", "quadrupole_coupling_size_MHz": 4.18, "highest_NQR_line_MHz": 3.26}, "N2": {"Vzz_1e21_V_per_m2": -2.55, "asymmetry": 0.06, "isotope": "14N", "quadrupole_coupling_size_MHz": 1.26, "highest_NQR_line_MHz": 0.966}, "I": {"Vzz_1e21_V_per_m2": 109, "asymmetry": 0.05, "Vzz_axis": "towards a neighbouring C", "isotope": "127I", "quadrupole_coupling_size_MHz": 1808, "highest_NQR_line_MHz": 542}}}, "structure": {"cell": {"a": 7.683, "b": 8.323, "c": 11.224, "alpha": 82.14, "beta": 70.78, "gamma": 61.46}, "sites": [["C", "2i", 0.0533, 0.3838, 0.2872], ["C", "2i", 0.0806, 0.2396, 0.5249], ["C", "2i", 0.0901, 0.7241, 0.5143], ["C", "2i", 0.1004, 0.1612, 0.6464], ["C", "2i", 0.1037, 0.653, 0.632], ["C", "2i", 0.2235, 0.3502, 0.3242], ["C", "2i", 0.2367, 0.2785, 0.4414], ["C", "2i", 0.241, 0.0728, 0.81], ["C", "2i", 0.2491, 0.9005, 0.83], ["C", "2i", 0.2513, 0.1572, 0.9057], ["C", "2i", 0.2642, 0.0724, 0.0201], ["C", "2i", 0.2654, 0.8184, 0.9447], ["C", "2i", 0.2734, 0.9005, 0.0409], ["H", "2i", -0.0037, 0.1018, 0.6958], ["H", "2i", 0.0404, 0.442, 0.1963], ["H", "2i", 0.2387, 0.6206, 0.6599], ["H", "2i", 0.2459, 0.8305, 0.7569], ["H", "2i", 0.2482, 0.2899, 0.8894], ["H", "2i", 0.2718, 0.139, 0.0934], ["H", "2i", 0.2914, 0.8292, 0.1276], ["H", "2i", 0.3434, 0.3827, 0.2621], ["H", "2i", 0.3683, 0.2504, 0.4719], ["O", "2i", 0.2711, 0.5723, 0.0696], ["O", "2i", 0.2806, 0.5617, 0.8758], ["N", "2i", 0.2283, 0.1618, 0.6961], ["N", "2i", 0.2735, 0.6383, 0.9647], ["I", "2i", 0.3465, 0.761, 0.3976]], "relaxed_in": "r²SCAN+rVV10", "starting_structure": "a measured one from the Crystallography Open Database"}, "ground_state": {"method": "r²SCAN+rVV10", "program": "dft", "energy_above_hull_meV_per_atom": 405, "magnetic_order": "none"}, "notes_on_the_results": {"notes": ["By Löwdin's projections, I's p orbital along the axis of Vzz holds 1.10 electrons, and the two across it 1.93 each on average. These counts move charge from anions to cations, so they compare only between sites with like neighbours, and to about 0.03 electron. In our tests such counts followed large changes of a gradient, but not always those of about 10%.", "Where the asymmetry is near 1, Vzz's sign and axis say little."]}, "run_times": {"this_property": ["r²SCAN+rVV10 single point with electric field gradients (54 atoms, 75 k-points): 29 s on 16 vCPUs (AMD EPYC).", "r²SCAN+rVV10 single point (54 atoms, 75 k-points): 45 s on 16 vCPUs (AMD EPYC).", "Together these used 20 vCPU-minutes."]}}